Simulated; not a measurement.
{"property": "capture of carriers at a defect's level", "host": "monoclinic HfO₂", "formula": "HfO2", "space_group": "P2_1/c", "defect": "Sr on a site of Hf next to W on a site of Hf", "symbol": "Sr_Hf–W_Hf", "level": "(+2/+1)", "series": ["Capture at the levels of Sr_Hf–W_Hf in monoclinic HfO₂", "Capture at the (+2/+1) level of Sr_Hf in monoclinic HfO₂, alone and with a neighbouring defect", "Capture at the (+2/+1) level of W_Hf in monoclinic HfO₂, alone and with a neighbouring defect"], "method": "Every value is calculated by DFT, and not measured, in our plane-wave PAW DFT code. Each is under its method's name: the screened hybrid HSE06; DD-r²SCAN, which is r²SCAN with a share of 1/ε∞ = 0.22 of unscreened exact exchange; the middle-range hybrid HISS; or plain r²SCAN, whose gap is too narrow. The cell has 144 sites, on r²SCAN's lattice, with one mean-value k-point and smooth cutoffs centred on 510 eV (HSE06 and HISS) and 540 eV (DD-r²SCAN and r²SCAN). Each charge's start came from a search of many sites, shapes and spins in r²SCAN and HSE06, on an earlier build. HSE06 relaxed those starts. To find two states that a downhill path joins, one charge's structure is then given the other charge and relaxed. Each method relaxed both states at those spins, and followed each along the line through the minima, with closed shells kept unpolarised. Lower electronic states were searched for at both minima's structures, and not at the other points. The points take a looser SCF tolerance than the default, which moved a test's energy by under 0.2 meV. Where the carrier leaves its orbital on the defect, the difference of the two curves is extended as a straight line. Levels have Kumagai and Oba's correction (Phys. Rev. B 89, 195205), and count from that method's own band edges. The ions beyond the cell are added, as a second vibration that a point charge displaces, to the relaxation energies, Huang–Rhys factors, light, barriers and cross-sections. Cross-sections follow Alkauskas, Yan and Van de Walle (Phys. Rev. B 90, 075202), on each method's anharmonic curves. All take HSE06's electron–phonon coupling with the bands within 26 meV of the edge, uncorrected for the cell's charge, and a point charge's Sommerfeld factor at HSE06's harmonic mean mass. That analysis is by our own code. There is no spin–orbit coupling, dispersion term, vibrational entropy or narrowing of the gap by vibrations.", "lab_check": {"result": "This kind missed most of the marks that were set before it was compared with measurements. Only its levels passed. The figures are HSE06's, mostly for Si, Ge and GaN, and no gate oxide or silicon nitride was checked.", "levels": "Passed in HSE06 and DD-r²SCAN, and missed in the other two. 55 of 57 were found, and missed by 0.13 eV on average (10% of the gap), and by up to 0.67. DD-r²SCAN's missed by 0.13, HISS's by 0.18 and r²SCAN's by 0.28. Differences within a host missed by 0.14 eV, which is 90% of their mean size, though those over 0.2 eV had the right sign in 93% of pairs. The only three in oxides (Ga₂O₃ and ZnO) were all about 0.4 eV too shallow (34 to 71% of their depth). HSE06's gaps of GaN and AlN are 8% too narrow, and the other hybrids' 5 to 16% too wide. Oxides' gaps may be further off.", "relaxation_energies": "Missed. 20 were too large by 0.17 eV on average (53% of the measured mean), as an offset and not a factor, and the other hybrids' were larger still. In GaN about 0.07 eV of that comes from how the measured ones are defined. Changes within a host were good to 28%, and those over 0.1 eV had the right sign in 96% of pairs. Ten phonon energies were 37% too low, largely as they leave out the ions beyond the cell.", "light": "Missed. All 16 energies were too low, by 0.45 eV on average (17%; DD-r²SCAN's missed by 12% and HISS's by 11%) and by up to 1.3 in ZnO, though changes over 0.2 eV within a host all had the right sign. Ten widths in GaN were within 11% on average, but their order was unreliable.", "cross_sections": "Missed badly. 30 of 44 got a value. The 16 that release under three times their relaxation energy were off by a median factor of 10, and by up to 10⁵. The other 14 were off by a median factor of about 6,000, and by up to 10¹⁰ or more, nearly all too low, as were all 7 at attractive centres.", "barriers": "Missed. The cross-sections' own had a value for only 11, which missed by 0.02 eV on average, or as much as their size. Of the 16 classical barriers on the curves, 8 were under 0.1 eV, and the rest were 0.12 to 2.3 eV. So a high barrier or a small cross-section here doesn't show that the real capture is slow."}, "known_error": "A random sample, of 69 levels of 25 defects, was repeated in HSE06 in a cell about twice as large, at one k-point. In gaps over 2 eV the levels moved by 0.3% of the gap on average, the relaxation energies by 1.5% of their mean and the barriers by 5% of theirs. In narrower gaps those were 1.3%, 7% and 27%, the last mostly in a few cases. Cross-sections typically moved under twofold, but at worst by over 10⁵ (in Ge). By the later, fuller set of those repeats, about one in nine distances between the minima, and one in seven Huang–Rhys factors, moved by 10% or more. Searching 26 crossings in all coordinates changed their barriers by about 20% of their mean, and lowered 5 by over 0.1 eV. In a small cell, VASP's HSE06 repeated 172 sums of the two relaxation energies to 0.3% of their mean in the wider gaps, and to 0.5% in the narrower. In one more it ended in another electronic state, and was 55% higher. A barrier that rests on an extended curve is rough. Searching 61 defects again, with three times the random moves, found a lower state at 7 of their 183 stable charges (4%).", "definitions": "Q is the mass-weighted distance along the straight line from the higher charge's minimum (x = 0) to the lower's (x = 1). A charge's relaxation energy is its energy at the other's structure above its own minimum. Its phonon energy is from the cell's curvature along Q about that minimum, and its Huang–Rhys factor counts the phonons in its relaxation. A barrier on the curves is the least classical energy at which the two states meet, with the carrier at its band's edge. Tunnelling or a crossing off the line can make a real activation energy far lower, and a repulsive centre's field adds to it. Marcus's is (released − λ)²/4λ, for the mean relaxation energy λ, where the two are within twofold. A capture is inverted if it releases more than the final charge's relaxation energy. Light's energies are vertical ones, between the level and that band's edge. They're given where they lie in the gap and both charges keep the carrier on the defect, and don't show that it glows. A width is at half height, for a Gaussian. It takes one vibration along the line for all those in the cell, and so is narrower than they would give wherever soft and stiff ones both take part. A cross-section is for direct capture by many phonons alone, into one final structure, and is the coefficient over √(3kT/m), with the density-of-states mass. It leaves out capture through excited or hydrogen-like states, other vibrations, Auger capture and light, so a real one can be far larger. The carrier is taken to be in its band, though many oxides trap holes by themselves. A host's atom between the sites, with an empty site beside it, has sometimes just swung aside by about 1 Å, with its bonds whole. A small v is a vacancy.", "notes_with_values_in_HSE06_unless_they_name_another_method": ["In this host HSE06 traps a hole with no defect, about 0.11 eV from its band's edge. So a defect binds one only by as much as its level is deeper than that.", "Some of these results are doubtful; see the notes after them."], "band_gap_eV": {"HSE06": 5.72, "DD-r²SCAN": 6.58, "HISS": 6.58, "r²SCAN": 4.59}, "level_above_valence_band_eV": {"HSE06": 0.87, "DD-r²SCAN": 1.16, "HISS": 1.44, "r²SCAN": -0.13}, "distance_between_the_minima_u½Å": {"HSE06": 4.74, "DD-r²SCAN": 4.71, "HISS": 4.9, "r²SCAN": 4.87}, "longest_move_of_an_atom_Å": {"HSE06": 0.46, "DD-r²SCAN": 0.46, "HISS": 0.5, "r²SCAN": 0.46}, "part_of_each_relaxation_energy_from_ions_beyond_the_cell_eV": 0.28, "states": [{"charge": 2, "net_spin_μB": 0, "structure_in_HSE06": "One Sr lies on a 7-fold site of Hf, with 7 O at 2.31 to 2.70 Å. One W lies on a 7-fold site of Hf, with 7 O at 1.80 to 2.26 Å. Those two atoms are 3.96 Å apart. Of the host's other atoms, these have drawn together: O–O from 2.53 to 1.46 Å and O–Hf from 3.57 to 2.88 Å.", "relaxation_is_a_rough_one_from_an_extended_curve_in": "HSE06, DD-r²SCAN, HISS and r²SCAN", "relaxation_energy_eV": {"HSE06": 2.44, "DD-r²SCAN": 2.59, "HISS": 3.04, "r²SCAN": 2.25}, "phonon_energy_meV": {"HSE06": 45, "DD-r²SCAN": 45, "HISS": 46, "r²SCAN": 40}, "Huang_Rhys_factor": {"HSE06": 52.0, "DD-r²SCAN": 55.0, "HISS": 63.0, "r²SCAN": 53.0}}, {"charge": 1, "net_spin_μB": 1, "structure_in_HSE06": "One Sr lies on a 7-fold site of Hf, with 7 O at 2.32 to 2.47 Å. One W lies on a 7-fold site of Hf, with 7 O at 1.79 to 2.23 Å. Those two atoms are 3.98 Å apart.", "relaxation_energy_eV": {"HSE06": 3.17, "DD-r²SCAN": 3.26, "HISS": 3.03, "r²SCAN": 3.39}, "phonon_energy_meV": {"HSE06": 32, "DD-r²SCAN": 32, "HISS": 32, "r²SCAN": 28}, "Huang_Rhys_factor": {"HSE06": 95.0, "DD-r²SCAN": 97.0, "HISS": 90.0, "r²SCAN": 120.0}}], "electron_capture": {"reaction": "Sr_Hf–W_Hf(+2) + e⁻ → Sr_Hf–W_Hf(+1)", "centre": "attractive", "energy_released_eV": {"HSE06": 4.85, "DD-r²SCAN": 5.42, "HISS": 5.14, "r²SCAN": 4.71}, "barrier_rests_on_an_extended_curve_in": "HSE06, DD-r²SCAN, HISS and r²SCAN", "barrier_on_the_curves_eV": {"HSE06": "0.0 to 0.3, by where the extension begins", "DD-r²SCAN": "0.1 to 0.5, by where the extension begins", "HISS": 0.01, "r²SCAN": 0.09}, "Marcus's_barrier_eV": {"HSE06": 0.37, "DD-r²SCAN": 0.53, "HISS": 0.36, "r²SCAN": 0.32}, "emitted_light_eV": {"HSE06": 1.68, "DD-r²SCAN": 2.16, "HISS": 2.11, "r²SCAN": 1.32}, "no_cross_section": "No usable electron–phonon coupling was obtained."}, "hole_capture": {"reaction": "Sr_Hf–W_Hf(+1) + h⁺ → Sr_Hf–W_Hf(+2)", "centre": "repulsive", "energy_released_eV": {"HSE06": 0.87, "DD-r²SCAN": 1.16, "HISS": 1.44, "r²SCAN": -0.13}, "barrier_rests_on_an_extended_curve_in": "r²SCAN", "Marcus's_barrier_eV": {"HSE06": 0.33, "DD-r²SCAN": 0.27, "HISS": 0.21, "r²SCAN": 0.77}, "absorbed_light_that_frees_the_carrier_eV": {"HSE06": 4.04, "DD-r²SCAN": 4.42, "HISS": 4.47, "r²SCAN": 3.27}, "no_cross_section": "No usable electron–phonon coupling was obtained."}, "agreement_between_methods": {"the_level_lies": {"in the gap's lower half": "HSE06, DD-r²SCAN and HISS", "outside the gap": "r²SCAN"}, "the_lower_barrier_on_the_curves_is": {"the electron's": "HISS and r²SCAN"}, "the_electron's_capture_is": {"inverted": "HSE06, DD-r²SCAN, HISS and r²SCAN"}, "the_hole's_capture_is": {"not inverted": "HSE06, DD-r²SCAN, HISS and r²SCAN"}, "range_of_λ_among_the_hybrids_as_percent_of_its_mean": 8}, "atoms_in_HSE06": {"orbital_that_takes_the_carrier": "By Löwdin's projections at x = 0.5 and one k-point, which can make like atoms differ, it has 43% on O14 (mostly p) and 43% on O13 (mostly p), and 6% on the half of the atoms that is furthest from the defect.", "bonds_and_near_distances_that_change_most_Å_from_+2_to_+1": ["O13–O14 1.464 → 2.075", "O13–Sr1 2.697 → 2.366", "Hf3–O14 2.416 → 2.205", "Hf2–O14 2.692 → 2.481", "O13–Hf1 2.884 → 3.072", "O15–Hf2 2.005 → 2.106"], "columns": "atom | place at x = 0, in Å from the defect's middle | move to x = 1, in Å | moments at x = 0 and 1, in μB | Bader charges likewise", "nearest_atoms": ["Sr1 | -1.35 -1.44 0.19 | -0.11 0.06 0.03 | 0.00 0.03 | 1.63 1.61", "W1 | 1.35 1.44 -0.19 | 0.00 -0.01 0.00 | 0.00 0.00 | 3.21 3.21", "O1 | -0.13 0.44 -0.47 | -0.02 0.02 0.02 | 0.00 0.00 | -1.16 -1.14", "O2 | 0.26 2.80 0.45 | 0.01 0.01 -0.01 | 0.00 0.00 | -1.22 -1.22", "O3 | 1.98 0.10 1.08 | 0.01 -0.02 0.02 | 0.00 0.00 | -1.29 -1.30", "O4 | 2.84 2.42 -1.07 | 0.00 -0.01 0.00 | 0.00 0.00 | -1.32 -1.32", "O5 | 0.69 1.99 -2.03 | 0.00 -0.01 -0.01 | 0.00 0.00 | -1.28 -1.29", "O6 | 2.44 2.43 1.43 | 0.00 -0.02 -0.01 | 0.00 0.00 | -1.36 -1.35", "O7 | 2.40 -0.15 -1.41 | -0.02 0.00 0.02 | 0.00 0.00 | -1.38 -1.37", "O8 | -2.35 -2.88 -1.31 | 0.01 0.00 0.00 | 0.00 0.00 | -1.39 -1.39", "O9 | -0.75 -0.56 2.31 | 0.00 -0.01 0.04 | 0.00 0.00 | -1.34 -1.34", "O10 | -2.74 -2.93 1.50 | -0.03 0.00 0.01 | 0.00 0.00 | -1.39 -1.39", "O11 | -2.65 -0.14 -1.47 | -0.03 0.02 -0.02 | 0.00 0.00 | -1.40 -1.40", "O12 | -3.18 -0.08 1.32 | -0.04 0.02 0.01 | 0.00 0.00 | -1.40 -1.40", "O13 | 1.07 -2.46 0.82 | -0.38 0.16 -0.21 | 0.00 0.50 | -0.76 -1.04", "Hf1 | 3.57 -1.17 0.16 | -0.03 -0.05 0.04 | 0.00 0.00 | 2.77 2.78", "Hf2 | 1.37 -4.11 -0.45 | 0.02 0.13 0.14 | 0.00 0.00 | 2.75 2.77", "O14 | 2.36 -2.53 1.50 | 0.16 -0.17 0.00 | 0.00 0.41 | -0.75 -1.14", "Hf3 | 3.13 -4.33 2.92 | 0.00 0.03 -0.03 | 0.00 0.02 | 2.77 2.77", "O15 | 2.46 -5.45 -1.46 | -0.02 0.04 0.03 | 0.00 0.00 | -1.40 -1.41"]}, "curves_in_HSE06": {"columns": "x | Q in u½Å | the cell's energy in eV above its own minimum, of Sr_Hf–W_Hf(+2) | of Sr_Hf–W_Hf(+1). Brackets mark a point that the curve leaves out, as one charge's electrons are changing their state there or before it, and a dash one that wasn't obtained.", "points": ["-0.55 | -2.62 | 2.650 | (5.584)", "-0.43 | -2.05 | 1.442 | (4.367)", "-0.30 | -1.44 | 0.631 | (3.546)", "-0.19 | -0.91 | 0.229 | (3.134)", "0.00 | 0.00 | 0.000 | (2.888)", "0.25 | 1.18 | 0.264 | 2.058", "0.50 | 2.37 | 0.845 | 0.816", "0.75 | 3.55 | 1.447 | 0.183", "1.00 | 4.74 | (1.817) | 0.000", "1.21 | 5.75 | (1.977) | 0.112", "1.50 | 7.12 | (2.161) | 0.559", "1.83 | 8.65 | (2.621) | 1.338", "2.23 | 10.57 | – | 2.849"]}, "host_crystal": {"primitive_cell_Å": ["5.1136 0.0000 -0.0068", "0.0000 5.1816 0.0000", "-0.8647 0.0000 5.2237"], "supercell_matrix": [[-1, 2, -1], [1, 2, 1], [2, -1, -1]], "nearest_image_Å": 12.4, "means_over_directions_in_r²SCAN": {"optical_permittivity": 4.55, "static_permittivity": 17.6, "mean_longitudinal_optical_phonon_meV": 83}, "masses_of_one_band_and_valley_in_HSE06": {"electron": {"density_of_states": 1.6, "harmonic_mean": 1.3}, "hole": {"density_of_states": 3.1, "harmonic_mean": 2.7}}}, "notes_on_the_results": {"notes_with_values_in_HSE06_unless_they_name_another_method": ["Sr_Hf–W_Hf(+1) is never the lowest charge (a negative U), by at least 0.06 eV: +2 and 0 are equal at 0.81 eV from the valence band's edge.", "When the lowest Sr_Hf–W_Hf(+2) was given an electron, it relaxed to a state 2.14 eV above the lowest Sr_Hf–W_Hf(+1).", "In HSE06, DD-r²SCAN, HISS and r²SCAN the carrier changes its orbital on the defect between the minima. The curves keep to one orbital, so barriers beyond that change are less sure.", "In r²SCAN the level lies outside the gap, so one of the two charges would give up its carrier to a band."]}, "run_times": ["HSE06 relaxation and search for lower electronic states in our DFT code, 4 runs (144 atoms): 31 to 49 s each on one H100.", "HSE06 in our DFT code: both charges' relaxations, the points of both curves, and the searches for lower electronic states (144 atoms): 343 s on one H100.", "HSE06 relaxation of the perfect supercell, and band edges in the primitive cell, in our DFT code (144 atoms): 19 s on one H200.", "HSE06 electron–phonon couplings with the band edges in our DFT code (144 atoms): 70 s on one H100.", "DD-r²SCAN in our DFT code: both charges' relaxations, the points of both curves, and the searches for lower electronic states (144 atoms): 408 s on one H100.", "DD-r²SCAN relaxation of the perfect supercell, and band edges in the primitive cell, in our DFT code (144 atoms): 17 s on one H200.", "HISS in our DFT code: both charges' relaxations, the points of both curves, and the searches for lower electronic states (144 atoms): 422 s on one H100.", "HISS relaxation of the perfect supercell, and band edges in the primitive cell, in our DFT code (144 atoms): 49 s on one H200.", "r²SCAN in our DFT code: both charges' relaxations, the points of both curves, and the searches for lower electronic states (144 atoms): 1,414 s on 32 vCPUs (Intel Xeon 6975P-C).", "r²SCAN relaxation of the perfect supercell, and band edges in the primitive cell, in our DFT code (144 atoms): 20 s on 32 vCPUs (AMD EPYC)."]}